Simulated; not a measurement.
{"formula": "TiCoCu", "space_group": "Cmcm", "property": "plasma frequency and Fermi velocity", "method": {"name": "r²SCAN", "program": "The DFT code and BoltzTraP2 26.3.1", "known_error": "In our tests on 28 metals, its plasma frequencies missed the measured ones by 13% in the median and were mostly too high, most of all in the magnets Fe and FeSn, at 1.7 and 2.6 times the measured."}, "notes": ["BoltzTraP2 interpolated the bands from 621 irreducible k-points. The sums over the Fermi surface are at 300 K, without spin–orbit coupling. The plasma frequency is Drude's, unscreened. All electrons are taken to have one mean free path λ, which isn't calculated. Correlations that make electrons heavier are left out.", "These are the figures of the magnetic order that is given, and can change much with that order.", "The remaining notes are on the crystal's structure and ground state.", "r²SCAN puts the magnetic metals Cr, Fe and Co too low in energy beside many of their compounds, so one that has been made can seem unstable, most of all where that element is among its competing phases.", "r²SCAN can give a metal moments that are too large, or that the real one lacks, and can choose the wrong order."], "caution": "The crystal's structure or ground state is in some doubt; see the notes after the results.", "structure": {"cell": {"a": 3.012, "b": 12.499, "c": 4.002}, "sites": [["Ti", "4c", 0, 0.0887, 0.25], ["Co", "4c", 0, 0.426, 0.25], ["Cu", "4c", 0, 0.7605, 0.25]], "relaxed_in": "r²SCAN", "starting_structure": "a calculated one from the Alexandria database"}, "values": {"plasma_frequency_eV": 3.04, "rms_fermi_velocity_1e5_m_per_s": 4.08, "resistivity_times_mean_free_path_1e-16_ohm_m2": 22.8, "lowest_plasma_frequency_eV": 1.54, "highest_plasma_frequency_eV": 3.63, "resistivity_times_mean_free_path_along_best_axis_1e-16_ohm_m2": 16.8, "resistivity_times_mean_free_path_along_worst_axis_1e-16_ohm_m2": 78.3}, "ground_state": {"method": "r²SCAN", "program": "dft", "energy_above_hull_meV_per_atom": 64, "magnetic_order": "antiferromagnetic"}, "notes_on_the_results": {"notes": ["The plasma frequency is 3.63 eV along a, 3.49 along c and 1.54 along b, with a root mean square of 3.04. On their own k-mesh, these sums have 0.27 states per eV and atom at the Fermi level.", "The resistivity times λ is 16.8 × 10⁻¹⁶ Ω m² along a, 16.8 along c and 78.3 along b, with a harmonic mean of 22.8.", "The remaining notes are on the crystal's structure and ground state.", "Learned potentials relaxed some other structures of this formula and put them higher, and DFT didn't calculate them, so one may still be lower."]}, "run_times": {"this_property": ["r²SCAN single point with band energies, 6 runs (12 atoms, 560 k-points, spin-polarised): from 23 s (bands at 100 k-points) to 47 s (bands at 320 k-points) on 16 vCPUs (AMD EPYC), summing to 3.4 min.", "BoltzTraP2, band interpolation and Boltzmann transport, 3 runs (12 atoms, 12 bands): from 5 s (100 irreducible k-points) to 7 s (621 irreducible k-points) on 4 vCPUs (AMD EPYC), summing to 18 s.", "Together these used 56 vCPU-minutes."]}}